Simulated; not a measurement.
{"formula": "K2CuU3S8", "space_group": "R3m", "property": "magnetic ground state among collinear orders", "method": {"name": "r²SCAN+rVV10", "program": "dft", "known_error": "On compounds of Ce, Yb and the actinides in our tests, it told rightly whether a magnet has a net moment or is an antiferromagnet in 29 of 41, and gave moments to 30 of 43 that have no magnetic order. Its competing phases and elements may have used any of our builds. Put on one zero, their energies agreed within 0.13 meV per atom in nine of ten, but about one magnetic run in fifty ended in another state."}, "notes": ["The moments are spins alone, and a site's is that within a sphere whose radius is about 0.4 of its atom's shortest bond.", "A label such as S1 counts that element's sites, in the structure's order.", "The values with spin–orbit coupling rest on a further run, with no atom moved and the spins started along c. All the others leave it out. A small change in an actinide's spin doesn't show that the coupling matters little.", "The polarisation is averaged over about 0.1 eV.", "A partly filled 5f shell has several states in r²SCAN, and a calculation can end in one that is up to 0.1 eV per atom above the lowest, with another gap and another ranking of the magnetic orders.", "The moments on uranium are the spins alone, without the orbital moment, which opposes the spin and is usually as large or larger. The real moments on uranium, and their order, may be quite different, or they may vanish.", "The ground state's two gaps alone don't show whether spin–orbit coupling has inverted the bands.", "r²SCAN+rVV10 can give a metal moments that are too large, or that the real one lacks, and can choose the wrong order."], "caution": "Some of these results are doubtful; see the notes after them.", "structure": {"cell": {"a": 7.948, "c": 22.865}, "sites": [["K", "3a", 0, 0, 0], ["K", "3a", 0, 0, 0.3637], ["Cu", "3a", 0, 0, 0.5575], ["U", "9b", 0.1666, 0.8334, 0.8344], ["S", "3a", 0, 0, 0.2309], ["S", "3a", 0, 0, 0.7718], ["S", "9b", 0.1519, 0.8481, 0.1049], ["S", "9b", 0.1662, 0.8338, 0.5639]], "relaxed_in": "r²SCAN+rVV10", "starting_structure": "a calculated one from the Alexandria database"}, "values": {"magnetic_order": "ferromagnetic", "kind_of_order_is_decided_in_this_method": false, "net_moment_μB_per_formula_unit": 5.0, "magnetisation_T": 0.14, "site_moments_μB": {"Cu": -0.06, "U": [1.8, 1.62], "S1": -0.07, "S2": -0.07, "S3": -0.08, "S4": -0.07}, "spin_polarisation_at_fermi_level_percent": 100, "whole_band_gap_of_the_insulating_spin_eV": 1.85, "with_spin_orbit": {"sizes_of_spin_moments_μB": {"U": {"from": 1.49, "to": 1.65}}, "net_spin_moment_μB_per_formula_unit": 4.68}, "without_it_on_the_same_k_points": {"sizes_of_spin_moments_μB": {"U": 1.67}, "net_spin_moment_μB_per_formula_unit": 5.0}, "list_of_orders": [{"order": "spins opposed in none of the U–U pairs at 3.97 Å and all at 7.97 Å", "energy_meV_per_magnetic_atom": 0.0}, {"order": "parallel spins", "energy_meV_per_magnetic_atom": 0}, {"order": "spins opposed in 1/3 of the U–U pairs at 3.97 Å and 1/3 at 7.97 Å", "energy_meV_per_magnetic_atom": 2.9}, {"order": "spins opposed in 2/3 of the U–U pairs at 3.97 Å and 1/3 at 7.97 Å", "energy_meV_per_magnetic_atom": 15.5}]}, "ground_state": {"method": "r²SCAN+rVV10", "program": "dft", "energy_above_hull_meV_per_atom": 115}, "notes_on_the_results": {"notes": ["By their coarse meshes of k-points, the list's energies can be several meV off.", "The magnetic order is undecided, since an order that lay near or below parallel spins in rougher runs has no final run on this structure. The values are for the lowest that has one.", "This is the lowest state found from seven collinear starts. The list's distances and energies, per U, are from rougher runs with fewer k-points, on the structure to which parallel spins first relaxed. With the two compared states relaxed and with the full k-points, the best other state (spins opposed in 1/3 of the pairs at 3.97 Å and 1/3 at 7.97 Å) lies 13.4 meV per U higher. The list leaves out further states, from +18.4 up.", "Parallel spins gain 17.7 meV per U by a distortion that changes the crystal's symmetry, to which an opposed order led. Much of that gain may come from another filling of the f orbitals, and not from the atoms' moves.", "A distortion to a lower symmetry strains the crystal by up to 0.4% and shifts atoms by up to 0.03 Å, which is averaged out in the structure that is given. Before that averaging, 2/3 of U has 6 S at 2.62 to 2.71 Å and 1/3 has 6 S (2 at 2.65, 3 at 2.73 and 1 at 2.75 Å).", "Another order, which lay level with parallel spins in the rougher runs, has no final run on this state's structure. So their lead may be smaller.", "It is a half-metal, with its gap in the minority spin. r²SCAN puts the filled 5f levels of uranium too high and the empty ones too low, which can close a gap, and then makes its magnetic order and spin polarisation unreliable.", "The ground state's bands, in r²SCAN+rVV10, touch or overlap only slightly, and that functional can close a real gap."]}}